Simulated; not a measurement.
{"formula": "BaWO4", "space_group": "I4_1/a", "property": "orbital make-up of the electronic states", "method": {"name": "r²SCAN, with Löwdin's projections of the states", "program": "our DFT code", "known_error": "In our tests on 61 crystals, our DFT code and VASP agreed within 0.05 eV on a centre and 1 point on a share nine times in ten, but another choice of orbitals often changes a share by 10 to 60% of itself, and typically moves a centre by 0.1 eV, or by 0.3 for an early metal's d and 0.7 for a metal's p."}, "notes": ["Our DFT code projects the states on free atoms' orbitals, made orthogonal by Löwdin's method, and our own script averages over energy, so counts and shares are approximate.", "A shell's centre is the mean energy of the middle 80% of its filled states, over all its element's atoms, and its marks are the means around their 10% and 90% points. Its count includes its share of the bonds, so a formally empty shell has one too.", "What a shell has below the lowest energy that is counted, as in the 2s bands of N, O and F, is left out, so its count can be short.", "Energies are from the valence-band top, and states are counted down to −12 eV, or −17 for Ba 5p. A shell may have gaps between its marks, so its centre is a mean and needn't be a level. Weight in a distant band can pull a mark far out, and the centre too.", "The shares of the highest filled and the lowest empty state are means over any states that are degenerate with them. Those within 0.3 eV can differ, since a flatter band nearby can outweigh that state.", "The rest of the states lies in shells that aren't named, such as most elements' outer s, or in no orbital, as between the atoms. Most metals' empty p shells aren't projected on, so their neighbours' counts and shares take in part of that weight.", "The empty d shell of Ba is projected on for the shares, and not for the counts.", "The d shell of Ba is wide enough to take in part of the neighbours' states, so its weight in the filled states can be too high.", "These states are calculated without spin–orbit coupling, which would split Ba 5p and W 5d.", "The remaining notes are on the crystal's structure and ground state.", "In a wide-gap oxide of Ti, V, Nb, Ta, Mo or W, the gap in r²SCAN is typically 0 to 15% below the measured edge of absorption, by our tests."], "structure": {"origin_choice": 2, "cell": {"a": 5.644, "c": 12.683}, "sites": [["Ba", "4a", 0, 0.25, 0.125], ["W", "4b", 0, 0.25, 0.625], ["O", "16f", 0.125, 0.0197, 0.7036]], "relaxed_in": "r²SCAN", "starting_structure": "a calculated one from the Materials Project"}, "values": {"filled_shells": {"Ba 5p": {"electrons_per_atom": 6.0, "centre_eV": -9.6, "lower_mark_eV": -9.7, "upper_mark_eV": -8.5}, "W 5d": {"electrons_per_atom": 3.2, "centre_eV": -3.2, "lower_mark_eV": -3.7, "upper_mark_eV": -2.7}, "O 2p": {"electrons_per_atom": 4.9, "centre_eV": -1.66, "lower_mark_eV": -3.5, "upper_mark_eV": -0.2}}, "shares_within_0.3_eV_of_the_valence_band_top_percent": {"O 2p": 97, "Ba 5d": 1, "the rest": 2}, "shares_within_0.3_eV_of_the_conduction_band_bottom_percent": {"W 5d": 57, "O 2p": 27, "Ba 5d": 11, "the rest": 5}, "shares_of_the_highest_filled_state_percent": {"O 2p": 98, "the rest": 2}, "shares_of_the_lowest_empty_state_percent": {"W 5d": 55, "Ba 5d": 20, "O 2p": 19, "the rest": 6}}, "ground_state": {"method": "r²SCAN", "program": "our DFT code", "energy_above_hull_meV_per_atom": 0, "magnetic_order": "none"}, "notes_on_the_results": {"notes": ["The highest energy at which Ba 5p holds most of the states is −9.45 eV, and the next band begins 5.55 eV above that.", "The remaining notes are on the crystal's structure and ground state.", "The crystal's relaxation began in space group C2/c with 12 atoms in the primitive cell, and ended within 0.03 Å of the higher symmetry of space group I4_1/a."]}, "run_times": {"this_property": ["Our DFT code, r²SCAN single point with density of states, 2 runs (12 atoms, 5×5×5 k-mesh, 11×11×11 k-mesh for the density of states): 18 to 30 s each on 16 vCPUs.", "Of these, the runs added for the analysis of the shells used 4.8 vCPU-minutes.", "Of these, the runs added for the analysis of the band edges used 8.0 vCPU-minutes."]}}